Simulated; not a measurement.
{"formula": "Ag8In2Ga", "space_group": "C2/m", "property": "relaxed structure and formation energy", "method": {"name": "r²SCAN", "program": "dft", "known_error": "On alloys and other crystals with few anions or none in our tests, it missed measured formation enthalpies by 0.05 eV per atom and volumes by 1.5% on average. Its competing phases and elements may have used any of our builds. Put on one zero, their energies agreed within 0.13 meV per atom in nine of ten, but about one magnetic run in fifty ended in another state."}, "notes": ["A learned potential took the relaxation's first steps, and DFT finished it. No distortion of lower symmetry was looked for, except any that an order of spins or orbitals brings, so the crystal may be unstable against one.", "The hull is built from a list of measured and predicted phases of these elements, in the same method. Most of those were relaxed by a learned potential and then loosely by DFT, which in a few left the potential's cell as it was.", "In our tests the cohesive energies of 22 transition metals missed by 0.4 eV per atom on average, and a compound carries its elements' errors in proportion.", "The states at the Fermi level are averaged over about 0.1 eV.", "A label such as Ag1 counts that element's sites, in the structure's order.", "The formation energy is relative to fcc Ag, tetragonal In and α-Ga.", "Our list of phases has no other structure of this formula, so none was compared."], "values": {"formation_energy_eV_per_atom": -0.014, "energy_above_hull_meV_per_atom": 29, "cohesive_energy_eV_per_atom": 2.8, "band_gap_eV": 0.0, "states_at_fermi_level_per_eV_per_atom": 0.28, "unenhanced_sommerfeld_coefficient_mJ_per_K2_per_mol_of_atoms": 0.67, "density_g_per_cm3": 9.73, "volume_Å3_per_atom": 18.04, "magnetic_order": "none", "dimensions_of_bonding": 3, "is_polar": false, "nearest_neighbours_Å": {"Ag–Ga": 2.83, "Ag–Ag": 2.87, "Ag–In": 2.87}, "neighbours": {"Ag1": "1 Ga at 2.84 Å, 8 Ag at 2.88 to 3.02 Å and 3 In (2 at 2.96 and 1 at 3.08 Å) [cuboctahedron]", "Ag2": "1 Ga at 2.83 Å, 3 In (1 at 2.88 and 2 at 2.91 Å) and 8 Ag at 2.89 to 3.07 Å [cuboctahedron]", "Ag3": "7 Ag at 2.87 to 3.04 Å, 2 Ga at 2.96 Å and 3 In (1 at 2.97 and 2 at 3.00 Å) [cuboctahedron]", "Ag4": "9 Ag at 2.87 to 3.02 Å, 1 In at 2.87 Å and 2 Ga at 2.91 Å [cuboctahedron]", "In": "10 Ag at 2.87 to 3.08 Å and 2 In at 3.13 Å [cuboctahedron]", "Ga": "12 Ag at 2.83 to 2.96 Å [cuboctahedron]"}, "lowest_mixture_of_other_formulas": [{"formula": "Ag3In", "space_group": "Pmmn", "share_of_atoms": 0.727, "formation_energy_eV_per_atom": -0.054, "structure_is_by_analogy": true}, {"formula": "Ag3Ga", "space_group": "R3", "share_of_atoms": 0.242, "formation_energy_eV_per_atom": -0.014, "structure_is_by_analogy": true}, {"formula": "Ga", "share_of_atoms": 0.03}], "energy_above_that_mixture_meV_per_atom": 29}, "structure": {"cell": {"a": 14.991, "b": 4.206, "c": 6.52, "beta": 105.13}, "sites": [["Ag", "4i", 0.0877, 0, 0.4431], ["Ag", "4i", 0.1752, 0, 0.9134], ["Ag", "4i", 0.3635, 0, 0.8182], ["Ag", "4i", 0.4585, 0, 0.2687], ["In", "4i", 0.2794, 0, 0.3521], ["Ga", "2a", 0, 0, 0]], "relaxed_in": "r²SCAN", "before_relaxation": {"source": "a calculated one from the Alexandria database", "space_group": "C2/m", "cell": {"a": 15.145, "b": 4.228, "c": 6.618, "beta": 104.62}, "sites": [["Ag", "4i", 0.0885, 0, 0.4441], ["Ag", "4i", 0.176, 0, 0.9138], ["Ag", "4i", 0.3641, 0, 0.8185], ["Ag", "4i", 0.458, 0, 0.2705], ["In", "4i", 0.2784, 0, 0.3512], ["Ga", "2a", 0, 0, 0]]}}, "notes_on_the_results": {"notes": ["The relaxed crystal is itself among the listed phases, one from Alexandria.", "No lower state came from starting with parallel spins."]}, "run_times": {"relaxation_and_ground_state": ["The learned potential PET-MAD, first guess at the structure, which DFT may not use (11 atoms): 10 s on 4 vCPUs (AMD EPYC).", "r²SCAN single point, 2 runs (11 atoms): 16 s (200 k-points, light settings) and 20 s (64 k-points, spin-polarised) on 4 vCPUs (AMD EPYC).", "r²SCAN single point, 3 runs (11 atoms): from 9 s (200 k-points, spin-polarised, light settings) to 10 s (450 k-points) on 16 vCPUs (AMD EPYC), summing to 28 s.", "r²SCAN relaxation, 2 runs (11 atoms): 17 s (200 k-points, 8 steps) and 30 s (450 k-points, 6 steps) on 16 vCPUs (AMD EPYC).", "r²SCAN single point with band energies (11 atoms, 225 k-points, bands at 333 k-points): 23 s on 16 vCPUs (AMD EPYC).", "Together these used 29 vCPU-minutes."]}}